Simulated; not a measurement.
{"formula": "K2OsF6", "space_group": "P-3m1", "property": "relaxed structure and formation energy", "method": {"name": "r²SCAN", "program": "dft", "known_error": "On oxides and halides in our tests, it missed measured formation enthalpies by 0.07 eV per atom and volumes by 1% on average. Its competing phases and elements may have used any of our builds. Put on one zero, their energies agreed within 0.13 meV per atom in nine of ten, but about one magnetic run in fifty ended in another state."}, "notes": ["A learned potential took the relaxation's first steps, and DFT finished it. No distortion of lower symmetry was looked for, except any that an order of spins or orbitals brings, so the crystal may be unstable against one.", "The values with spin–orbit coupling rest on a further run, with no atom moved and the spins started along c. All the others leave it out.", "The hull is built from a list of measured and predicted phases of these elements, in the same method. Most of those were relaxed by a learned potential and then loosely by DFT, which in a few left the potential's cell as it was.", "In our tests the cohesive energies of 22 transition metals missed by 0.4 eV per atom on average, and a compound carries its elements' errors in proportion.", "The formation energy is relative to bcc K, hcp Os and F₂ molecules.", "Its gap is called direct or indirect in the zone of the magnetic cell, which is twice as large as the crystal's primitive cell and folds its bands.", "With spin–orbit coupling a gap in r²SCAN is usually too narrow, so it needn't be nearer the real one than the gap without.", "The magnetic orders were compared without spin–orbit coupling, which is strong on Os, and can change which is lowest.", "r²SCAN can choose the wrong magnetic order, or give one to a crystal that really has none."], "caution": "Some of these results are doubtful; see the notes after them.", "structure": {"cell": {"a": 5.873, "c": 4.439}, "sites": [["K", "2d", "1/3", "2/3", 0.2891], ["Os", "1a", 0, 0, 0], ["F", "6i", 0.1652, 0.8348, 0.7767]], "relaxed_in": "r²SCAN", "before_relaxation": {"source": "a calculated one, made by putting other elements into a structure from the Materials Project or the Crystallography Open Database and relaxing it with the learned potential PET-OMat", "space_group": "P-3m1", "cell": {"a": 5.932, "c": 4.699}, "sites": [["K", "2d", "1/3", "2/3", 0.297], ["Os", "1a", 0, 0, 0], ["F", "6i", 0.1624, 0.8376, 0.7736]]}}, "values": {"formation_energy_eV_per_atom": -2.518, "energy_above_hull_meV_per_atom": 0, "cohesive_energy_eV_per_atom": 4.2, "band_gap_eV": 0.74, "gap_is_direct": false, "least_direct_gap_eV": 0.77, "density_g_per_cm3": 4.79, "volume_Å3_per_atom": 14.73, "magnetic_order": "antiferromagnetic", "kind_of_order_is_decided_in_this_method": false, "net_moment_μB_per_formula_unit": 0.0, "formation_energy_with_spin_orbit_eV_per_atom": -2.519, "band_gap_with_spin_orbit_eV": 0.34, "dimensions_of_bonding": 3, "is_polar": false, "nearest_neighbours_Å": {"Os–F": 1.95, "K–F": 2.76}, "neighbours": {"K": "12 F (3 at 2.76, 3 at 2.85 and 6 at 2.95 Å) [KF₁₂ anticuboctahedron]", "Os": "6 F at 1.95 Å [OsF₆ octahedron, angles 84 to 96°]", "F": "1 Os at 1.95 Å and 4 K (1 at 2.76, 1 at 2.85 and 2 at 2.95 Å)"}, "shortest_distances_of_other_pairs_Å": {"K–Os": 3.63, "K–K": 3.87}, "lowest_mixture_of_other_formulas": [{"formula": "KOsF6", "space_group": "R-3", "share_of_atoms": 0.711, "formation_energy_eV_per_atom": -2.407, "structure_is_from": "the Materials Project"}, {"formula": "KF", "space_group": "Fm-3m", "share_of_atoms": 0.267, "formation_energy_eV_per_atom": -2.929, "structure_is_from": "the Materials Project"}, {"formula": "Os", "share_of_atoms": 0.022}], "energy_above_that_mixture_meV_per_atom": -26}, "notes_on_the_results": {"notes": ["The lowest orders that were compared lie within 1 meV per magnetic atom of each other, so in this method the crystal would order only below about 10 K, if at all, unless other pairs of spins couple more strongly.", "Learned potentials relaxed some other structures of this formula and put them higher, and DFT didn't calculate them, so one may still be lower. The nearest is in space group P2_1/c, and is estimated to lie about 30 meV per atom higher.", "The relaxed crystal is itself among the listed phases, one built by analogy with a form of K₂ReF₆.", "The magnetic order is undecided, since the lowest states are too close to rank with confidence.", "The gap depends on the order: in r²SCAN and on the same k-points, another state, with a net moment of 2.0 μB per formula unit, has a gap that is 0.08 eV narrower.", "Without a U, the gap in r²SCAN of a compound with moments on an open d shell can be several times too narrow.", "By the formula's charges, its Os has four 5d electrons, and in an octahedron spin–orbit coupling usually leaves such an ion with no moment (J = 0). So the real crystal may well have no moments on Os, and no order of them. In our tests K₂OsBr₆ and Ba₂YIrO₆ kept their moments even with the coupling, though both are really non-magnetic (Warzanowski et al., doi:10.1103/PhysRevB.108.125120, 2023; and Hammerath et al., arXiv:1707.06027, 2017)."]}, "run_times": {"relaxation_and_ground_state": ["The learned potential PET-MAD, first guess at the structure, which DFT may not use (9 atoms): 9 s on 4 vCPUs (Intel Xeon).", "r²SCAN single point, 3 runs (9 atoms, spin-polarised): from 6 s (80 k-points) to 40 s (480 k-points) on 4 vCPUs, summing to 67 s.", "r²SCAN relaxation (9 atoms, 175 k-points, spin-polarised, 6 steps): 25 s on 4 vCPUs (Intel Xeon Platinum 8488C).", "r²SCAN single point, 6 runs (light settings): from 5 s (9 atoms, 175 k-points) to 13 s (18 atoms, 100 k-points, spin-polarised) on 4 vCPUs (Intel Xeon), summing to 57 s.", "r²SCAN single point, 3 runs (18 atoms, spin-polarised): from 13 s (144 k-points, light settings) to 18 s (240 k-points) on 16 vCPUs (Intel Xeon), summing to 44 s.", "r²SCAN single point with band energies (18 atoms, 240 k-points, bands at 169 k-points, spin-polarised): 4 s on one H100 GPU.", "r²SCAN single point with band energies (18 atoms, 240 k-points, bands at 21 k-points, spin-polarised): 39 s on 4 vCPUs (AMD EPYC 9R45).", "r²SCAN single point with band energies (18 atoms, 45 k-points, bands at 12 k-points, spin-polarised): 11 s on 16 vCPUs (Intel Xeon).", "r²SCAN+SOC single point with band energies (18 atoms, 45 k-points, bands at 12 k-points): 3.1 min on 4 vCPUs (AMD EPYC 9R45).", "r²SCAN+SOC single point with band energies (18 atoms, 45 k-points, with a search for the band edges over many further k-points): 11 min on 16 vCPUs (Intel Xeon).", "Together these used 3.7 vCPU-hours and 4 s of an H100."]}}